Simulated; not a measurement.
{"formula": "Sc5ZnIn4", "space_group": "P4/mmm", "property": "plasma frequency and Fermi velocity", "method": {"name": "r²SCAN", "program": "The DFT code and BoltzTraP2 26.3.1", "known_error": "In our tests on 28 metals, its plasma frequencies missed the measured ones by 13% in the median and were mostly too high, most of all in the magnets Fe and FeSn, at 1.7 and 2.6 times the measured."}, "notes": ["BoltzTraP2 interpolated the bands from 968 irreducible k-points. The sums over the Fermi surface are at 300 K, without spin–orbit coupling. The plasma frequency is Drude's, unscreened. All electrons are taken to have one mean free path λ, which isn't calculated. Correlations that make electrons heavier are left out.", "These are the figures of the magnetic order that is given, and can change much with that order.", "The remaining notes are on the crystal's structure and ground state.", "r²SCAN can give a metal moments that are too large, or that the real one lacks, and can choose the wrong order."], "caution": "The crystal's structure or ground state is in some doubt; see the notes after the results.", "values": {"plasma_frequency_eV": 3.16, "rms_fermi_velocity_1e5_m_per_s": 4.09, "resistivity_times_mean_free_path_1e-16_ohm_m2": 25.2, "lowest_plasma_frequency_eV": 1.22, "highest_plasma_frequency_eV": 3.77, "resistivity_times_mean_free_path_along_best_axis_1e-16_ohm_m2": 18.0, "resistivity_times_mean_free_path_along_worst_axis_1e-16_ohm_m2": 128}, "structure": {"cell": {"a": 3.306, "c": 19.715}, "sites": [["Sc", "1a", 0, 0, 0], ["Sc", "2g", 0, 0, 0.2099], ["Sc", "2g", 0, 0, 0.416], ["Zn", "1d", 0.5, 0.5, 0.5], ["In", "2h", 0.5, 0.5, 0.1051], ["In", "2h", 0.5, 0.5, 0.314]], "relaxed_in": "r²SCAN", "starting_structure": "a calculated one from the Alexandria database"}, "ground_state": {"method": "r²SCAN", "program": "dft", "energy_above_hull_meV_per_atom": 11, "magnetic_order": "antiferromagnetic", "kind_of_order_is_decided_in_this_method": false}, "notes_on_the_results": {"notes": ["The plasma frequency is 3.77 eV in the ab plane and 1.22 along c, with a root mean square of 3.16. On their own k-mesh, these sums have 0.49 states per eV and atom at the Fermi level.", "The resistivity times λ is 18.0 × 10⁻¹⁶ Ω m² in the ab plane and 128 along c, with a harmonic mean of 25.2.", "The remaining notes are on the crystal's structure and ground state.", "The magnetic order is undecided, since the lowest states are too close to rank with confidence."]}, "run_times": {"this_property": ["r²SCAN single point with band energies, 10 runs (20 atoms, 242 k-points, spin-polarised): from 26 s (bands at 36 k-points) to 3.1 min (bands at 484 k-points) on 16 vCPUs (AMD EPYC), summing to 21 min.", "BoltzTraP2, band interpolation and Boltzmann transport, 5 runs (20 atoms): from 8 s (32 bands, 36 irreducible k-points) to 24 s (36 bands, 968 irreducible k-points) on 4 vCPUs (Intel Xeon), summing to 64 s.", "Together these used 5.6 vCPU-hours."]}}